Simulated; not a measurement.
{"film": "amorphous In–Ga–Zn oxide (In:Ga:Zn = 3:2:1)", "defect": "an oxygen vacancy", "method": "Plane-wave PAW DFT in VASP 6.6.1, with the potentials In_d, Ga_d_GW, Zn, O and H, at 450 eV, in a periodic amorphous cell of about 72 metal atoms, made self-consistent at the one k-point (¼, ¼, ¼). Each run begins with a rough one in PBEsol, which in a charged cell gives a BRMIX warning, as it starts from neutral atoms. Every run is a single point at a structure that r²SCAN relaxed in our DFT code, in a cell that a learned potential had quenched. A defect's structure is a minimum from a search about one site. It needn't be the lowest there, nor its charge the stable one. The cell has one defect for about 100 O, and a uniform background cancels any charge. Its O are matched to the perfect film's by the least movement, which also names any vacant site, and a distance from the defect is from the nearest of that site and its H. r²SCAN and LAK are meta-GGAs, and HSE06 is a screened hybrid. A shift is a core electron's binding energy, as XPS sees it, less its element's mean in the perfect cell. An initial-state shift has no hole, and is that of the depth of r²SCAN's 1s level, for the metals too. A shift with the hole comes from the cost in total energy of taking an electron from one atom's O 1s, In 3d, Ga 2p or Zn 2p shell and out of the cell, while the valence electrons relax, without spin, and the atoms and the other core electrons are held. That cost less the 1s level's depth is set against its mean over eight O, or two atoms of that metal, drawn at random from the perfect cell, and the difference is added to the initial-state shift. A defect's cell is aligned with the perfect one on the levels of the half of the atoms that lie furthest from the defect. The atoms described are any hydroxyl's O, the nearest metal to any H on metal and, where electrons are trapped, the nearby metal or pair of metals whose spheres gain most s electrons in r²SCAN. Beside an H, those must also match the metals that hold the electrons in our DFT code. If that leaves no O or no metal, the most changed one is added, which is that within 4 Å whose 1s level the defect moves most, up or down. In, Ga and Zn count as bonded to O within 2.65, 2.35 and 2.5 Å, and to H within 2.45, 2.2 and 2.25, and H to O within 1.3.", "film's_making": "The film is modelled by 8 cubic, periodic and stoichiometric cells of 174 atoms, with no surface and no hydrogen of their own. A learned potential cooled each from a melt, at 10 K/ps from 1,900 to 700 K, at no pressure. r²SCAN relaxed the cells to zero pressure, though a cube keeps a shear stress of about 1 GPa, and aged them: it put a vacancy (neutral, and +2) or a proton at each O, or a hydride beside each metal atom, relaxed, undid that and relaxed again, and kept any form that was over 0.04 eV lower with no O–O or metal–metal bond. A wider search can still find lower ones. A sputtered or ALD film isn't made so, and its structure may differ.", "known_errors": "An initial-state shift can have the wrong sign beside a defect: in our first 450 or so defects, r²SCAN's hole added 0.4 to 1.0 eV at a hydroxyl, and took 0.3 to 1.0 eV from a metal with trapped electrons, 0.2 ± 0.1 from a hydride's metal and 0.1 ± 0.2 from an O beside a vacancy. Beside a charged defect that was alone, with no free carriers, the shifts would be roughly 0.2 eV higher for each positive charge and lower for each negative one, which can be 100% of them, and that isn't added. The few drawn atoms leave the zero of the shifts with a hole unsure by about 0.04 eV, or 8% of a shift of 0.5 eV. In five defects' cells, a cutoff of 600 eV or four k-points moved r²SCAN's shifts by at most 0.01 eV, or 2% of their mean size. Between gases, such shifts were within about 5% of those of PySCF with all electrons, though each metal had only two or three gases. No larger cell was tried, and no second code has repeated a film.", "lab_check": "Against hydroxyls' measured O 1s shifts in eight crystalline hydroxides and oxyhydroxides, r²SCAN's were 14% (0.16 eV) off on average, mostly too small, which passes our bar of 25%. LAK's and HSE06's were 12% off. In amorphous InGaZnO₄, ZnGa₂O₄ and ZnAl₂O₄, seven separations of O 1s from a metal's line, less the same in that metal's own oxide, were 92% (0.23 eV) off in r²SCAN, which misses that bar, though the sources themselves scatter by 0.1 to 0.3 eV. The shifts of metal–metal bonds in GaSe and InSe had the right sign and were 33% too small, but are too few for a test. No shift at a vacancy or a hydride was checked.", "series": "XPS shifts: oxygen vacancies in amorphous In–Ga–Zn oxide (In:Ga:Zn = 3:2:1)", "cell": {"name": "cell 2, site 109", "atoms_with_no_defect": "In36 Ga24 Zn12 O102", "side_Å": 13.08, "film's_density_g/cm³": 6.15}, "charge": "0", "metals_about_the_vacant_site_in_the_perfect_film": "In3Ga", "atoms_within_4_Å_of_the_defect_or_described_below,_by_their_numbers_in_this_cell,_xyz_in_Å": "the vacant site: 0.00 0.00 0.00; In 13: -1.07 0.27 0.91; Ga 37: 1.04 1.63 -0.72; In 21: -0.83 -0.60 -2.09; O 113: 0.24 -1.63 1.75; O 125: 1.36 1.60 1.35; O 126: 2.44 0.26 -0.65; In 26: 2.16 -1.19 0.87; O 152: 0.27 1.18 -2.39; O 99: -0.41 2.82 -0.12; O 119: -1.24 -2.39 -1.07; O 77: -2.58 0.63 -1.65; O 135: 0.90 -1.67 -2.71; O 158: -3.15 -0.48 0.92; O 144: -1.35 1.62 2.57; Zn 69: -0.91 -3.06 0.98; Zn 64: 0.06 2.97 1.82; In 35: 0.79 -3.33 -1.52; O 132: 2.30 -3.10 0.02; O 109: 2.22 3.04 -1.18; Ga 53: 2.88 1.44 2.29", "about_this_form": ["In r²SCAN this form's highest filled level lies over the conduction edge or within 0.3 eV of it, so in a larger cell the band may take its electrons."], "atoms": [{"line": "O 1s of atom 113", "is": "the most changed O within 4 Å", "neighbours_(and_how_many_O_each_metal_has)": "Zn at 1.99 Å (4 O), In at 2.16 Å (5 O), In at 2.17 Å (6 O), In at 2.46 Å (3 O)", "from_the_defect_Å": 2.4, "in_the_perfect_film": "Zn at 1.94 Å (4 O), In at 2.09 Å (5 O), In at 2.10 Å (5 O)", "moved_from_there_Å": 0.77, "initial-state_shift_in_r²SCAN_eV": 0.51, "of_which_the_change_from_the_perfect_film_eV": 0.8, "shift_with_the_hole_eV": {"r²SCAN": 0.05, "LAK": 0.05, "HSE06": 0.02}}, {"line": "In 3d of atom 13", "is": "a metal with a share of the trapped electrons", "neighbours": "O at 2.16, 2.21 and 2.46 Å; nearest metal Ga at 3.00 Å", "from_the_defect_Å": 1.43, "in_the_perfect_film": "O at 2.13, 2.13, 2.15, 2.18, 2.21 and 2.29 Å; nearest metal Ga at 3.01 Å", "moved_from_there_Å": 1.07, "s_electrons_gained_in_r²SCAN": 0.27, "initial-state_shift_in_r²SCAN_eV": 0.46, "of_which_the_change_from_the_perfect_film_eV": 0.56, "shift_with_the_hole_eV": {"r²SCAN": -0.4, "LAK": -0.36, "HSE06": -0.51}}], "other_atoms_within_4_Å": {"columns": "the atom (and its neighbours), its distance from the defect in Å, its initial-state shift in r²SCAN, and the change in that from the perfect film, in eV", "rows": ["Ga 37 (5 O, was 6 O) 2.06 0.12 0.39", "In 21 (5 O, was 6 O) 2.33 -0.32 0.29", "O 125 (Ga2Zn) 2.49 -0.01 0.36", "O 126 (In2GaZn) 2.54 -0.17 0.22", "In 26 (5 O) 2.62 0.46 0.26", "O 152 (InGa2) 2.68 -0.31 0.29", "O 99 (InGaZn, was In2GaZn) 2.85 0.02 -0.16", "O 119 (In3Zn, was In3) 2.90 0.03 0.17", "O 77 (In2Ga, was In3Ga) 3.12 -0.06 -0.37", "O 135 (In2Ga) 3.31 -0.29 0.06", "O 158 (InGa2) 3.32 0.31 -0.09", "O 144 (In2GaZn) 3.33 0.22 0.06", "Zn 69 (4 O) 3.34 0.62 0.11", "Zn 64 (5 O) 3.48 -0.01 -0.06", "In 35 (5 O) 3.75 -0.01 -0.29", "O 132 (In3Zn) 3.87 0.05 -0.41", "O 109 (In3Ga) 3.95 0.59 0.39", "Ga 53 (4 O) 3.95 0.34 0.28"]}, "initial-state_shifts_in_r²SCAN_of_the_cell's_101_O": {"mean_change_from_the_perfect_film_of_the_12_within_4_Å_eV": 0.11, "greatest_eV": {"here": 0.82, "at_the_same_sites_in_the_perfect_film": 0.97}, "number_over_+0.8_eV": {"here": 1, "at_the_same_sites_in_the_perfect_film": 3}}, "mean_seconds_for_one_hole_on_16_vCPUs,_with_the_last_two_starting_from_r²SCAN's_orbitals": {"the start in PBEsol": 238, "r²SCAN": 323, "LAK": 384, "HSE06": 2090}, "run_times": ["r²SCAN ground state, with core levels and field gradients, in VASP, 2 runs (173 to 174 atoms): 671 to 953 s each on 16 vCPUs (Intel Xeon).", "single points with a core hole in r²SCAN, then LAK, then HSE06, in VASP, 2 runs (173 atoms): 2,870 to 3,204 s each on 16 vCPUs (AMD EPYC).", "LAK ground state, with core levels and field gradients, in VASP (173 atoms): 728 s on 16 vCPUs (Intel Xeon).", "HSE06 ground state, with core levels and field gradients, in VASP (173 atoms): 2,237 s on 16 vCPUs (AMD EPYC)."]}